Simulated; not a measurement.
{"formula": "Mn2NbV3(PO4)6", "space_group": "P1", "property": "altermagnetism and spin splitting", "method": {"name": "r²SCAN+U (U = 1.7 eV on Mn and 1 eV on V)", "program": "dft", "known_error": "Its classing of a given order agreed with a second analysis for all 137 antiferromagnets in our tests, so it is as sure as the calculated order and structure."}, "notes": ["The remaining notes are on the crystal's structure and ground state.", "In our tests on oxides, the gap in r²SCAN with a U missed measured ones by 0.5 eV on average, and was about as often too wide as too narrow.", "r²SCAN+U can choose the wrong magnetic order, or give one to a crystal that really has none.", "With a U, an order of the d orbitals can distort a crystal far more than it really does."], "caution": "The crystal's structure or ground state is in some doubt; see the notes after the results.", "structure": {"cell": {"a": 8.579, "b": 8.595, "c": 8.612, "alpha": 119.6, "beta": 90.27, "gamma": 119.86}, "sites": [["Mn", "1a", 0, 0, 0], ["Mn", "1a", 0.4971, 0.0063, 0.5045], ["Nb", "1a", 0.8531, 0.2975, 0.1502], ["V", "1a", 0.1392, 0.7205, 0.8632], ["V", "1a", 0.3531, 0.2908, 0.6462], ["V", "1a", 0.6396, 0.7273, 0.3638], ["P", "1a", 0.0398, 0.8099, 0.2591], ["P", "1a", 0.2512, 0.5102, 0.4677], ["P", "1a", 0.448, 0.2189, 0.9624], ["P", "1a", 0.5347, 0.7955, 0.0449], ["P", "1a", 0.7434, 0.513, 0.5526], ["P", "1a", 0.9562, 0.2188, 0.7533], ["O", "1a", 0.0552, 0.8374, 0.0962], ["O", "1a", 0.0863, 0.3383, 0.2684], ["O", "1a", 0.1139, 0.1947, 0.699], ["O", "1a", 0.1823, 0.6181, 0.6181], ["O", "1a", 0.2321, 0.97, 0.4172], ["O", "1a", 0.2573, 0.0341, 0.9413], ["O", "1a", 0.303, 0.3771, 0.4921], ["O", "1a", 0.3833, 0.8275, 0.0098], ["O", "1a", 0.4113, 0.6869, 0.4491], ["O", "1a", 0.4437, 0.1877, 0.7703], ["O", "1a", 0.4909, 0.4339, 0.1202], ["O", "1a", 0.5069, 0.5888, 0.8864], ["O", "1a", 0.554, 0.8297, 0.2398], ["O", "1a", 0.5835, 0.3247, 0.5565], ["O", "1a", 0.6122, 0.2002, 0.0111], ["O", "1a", 0.6859, 0.6316, 0.5122], ["O", "1a", 0.7352, 0.9882, 0.0734], ["O", "1a", 0.7618, 0.0444, 0.5948], ["O", "1a", 0.8109, 0.401, 0.3889], ["O", "1a", 0.883, 0.8283, 0.3225], ["O", "1a", 0.9078, 0.6823, 0.742], ["O", "1a", 0.9327, 0.1831, 0.9178], ["O", "1a", 0.9876, 0.5778, 0.19], ["O", "1a", 0.9973, 0.4402, 0.826]], "relaxed_in": "r²SCAN+U (U = 1.7 eV on Mn and 1 eV on V)", "starting_structure": "a calculated one from the Materials Project"}, "values": {"is_altermagnet": false, "largest_spin_moment_within_a_sphere_μB": 4.33}, "ground_state": {"method": "r²SCAN+U", "program": "dft", "energy_above_hull_meV_per_atom": 15, "magnetic_order": "antiferromagnetic"}, "notes_on_the_results": {"notes": ["In the calculated order, spins are opposed in all of the Mn1–V1 pairs at 2.94 Å and in all of the Mn2–V3 pairs at 2.96 Å. An element's sites are numbered as they come in the structure. The real crystal's pattern can be another.", "It isn't an altermagnet, since a translation takes one spin's atoms to the other's, which makes the two spins' bands the same at every k-point. None of the orders that were searched is one.", "The remaining notes are on the crystal's structure and ground state.", "The crystal's relaxation began in space group R3 with 36 atoms in the primitive cell, and didn't keep that symmetry."]}}